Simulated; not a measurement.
{"reaction": "SeH(NHtBu) → Se + tBuNH2", "what": "Reductive elimination of H–NHtBu from (tert-butylamido)hydridoselenium, in the gas", "ligands": {"NHtBu": "tert-butylamido"}, "about": "Each species is calculated as one uncharged molecule in vacuum, in its lowest form found, whatever its form in a real solid, liquid or vapour. Molecules are chosen to fill series, and some have never been made.", "series": ["Reductive elimination of H–NHtBu from MH(NHtBu), in the gas", "Reductive elimination of H–X from SeHX, in the gas"], "method": {"program": "The DFT code, in Gaussian basis sets, with all electrons and scalar relativity (X2C).", "structures": "Shapes, conformers and spins were searched with the learned potential OrbMol-v2. The lowest few of each spin were then relaxed in PBE0-D3(BJ), which also gave the harmonic vibrations. That used x2c-TZVPPall on C and H, and the energies' basis on other atoms.", "energies": "Single points on those structures, each with a search for lower electronic states, in x2c-TZVPPall (quadruple zeta from K on) with added diffuse functions, and with no counterpoise correction. Open shells are unrestricted, and so is a singlet where that lowers it. Each species has the spin that is lowest in ωB97M-V, which is the main method. ωB97M(2) is a double hybrid.", "CCSD(T)": "On restricted Hartree–Fock orbitals, in x2c-TZVPPall, plus MP2's change on going to x2c-QZVPPall with added diffuse functions. Hf to Hg instead have cc-pwCVTZ-PP and cc-pwCVQZ-PP, with core potentials. The valence is correlated, with any shells just under it, and the rest is frozen. It isn't extrapolated to a complete basis.", "thermal_terms": "An ideal gas at 1 bar, of rigid rotors with PBE0-D3(BJ)'s unscaled harmonic vibrations. The entropy of modes under about 100 cm⁻¹ is damped by Grimme's formula. Only one conformer counts, so entropies and free energies of floppy molecules are rough. All the methods share these terms, and the spin–orbit shift.", "charges_and_bond_orders": "Intrinsic charges and spin populations come from the DFT code's own form of intrinsic atomic orbitals, and bond orders are Wiberg–Mayer indices in similar orbitals.", "spin_orbit_coupling": "Only degenerate radicals' first-order lowering is counted, from their PBE0 orbitals, or for a free atom from the DFT code's built-in PBE atom."}, "check_against_measurements": "This reaction counts as unchecked, as the check had too few cases like it. On 16 measured enthalpies of reductive elimination (of H2, CH4, SiH4 or a halogen, mostly from groups 13 and 14), ωB97M-V is off by a mean of 11 kJ/mol (3.7%), and passes the marks that were set beforehand.", "check_of_the_search": "Of 139 random reactions that were searched again, with 2.5 times the effort and other random starts, 0 of 263 species and 2 of 32 saddles came out over 4 kJ/mol lower. The largest fall in a barrier was 41 kJ/mol (13%). The reaction enthalpies moved by a mean of 0.1 kJ/mol (0.04%). That leaves out 1 whose repeat hadn't ended.", "products_less_reactants": {"enthalpy_at_298_K_kJ_per_mol": {"ωB97M-V": 111.0, "PBE0-D3(BJ)": 123.5, "r²SCAN-D4": 123.6, "ωB97M(2)": 120.8, "CCSD(T)": 113.4}, "agreement": "The 5 values agree on its sign. They span 13 kJ/mol, or 11% of ωB97M-V's.", "its_parts_kJ_per_mol": {"ωB97M-V electronic energy": 115.0, "spin–orbit shift": -12.1, "PBE0-D3(BJ) zero-point energy": 6.0, "heating to 298 K": 2.1}, "PBE0-D3(BJ)_entropy_at_298_K_J_per_mol_K": 125, "ωB97M-V_Gibbs_energy_at_1_bar_kJ_per_mol": {"298 K": 74, "500 K": 48, "700 K": 23}, "D3(BJ)_dispersion's_part_of_PBE0's_value_kJ_per_mol": 10.5}, "barrier": {"path": "One step, in the reactant's spin, in which a hydrogen moves from the centre to the ligand, which leaves. No other mechanism was searched, and one may be faster. No saddle in the product's spin was searched, nor the crossing to it, so the real rate may be higher or lower by powers of ten.", "search": "It's the lowest found in 24 tries with the learned potential OrbMol-v2, refined in PBE0-D3(BJ). Only the potential's own saddle, which lies close by, was followed downhill to both sides.", "check_against_measurements": "This reaction counts as unchecked, as the check had too few cases like it. A check on 9 measured activation energies (of β-hydride elimination from alkyls of B, Al and Ga, and of the decay of SiH4, Si2H6 and GeH4) missed its marks, as only 5 gave a saddle in PBE0. With ωB97M-V added for such saddles, 9 of the same cases give one, and ωB97M-V is off by a mean of 10 kJ/mol (6.3%), and most on Si2H6, whose saddle lies under its products. Its changes between like molecules are 83% off, and too few are clear for a verdict.", "notes": ["The saddle is a singlet, and leads to products of that spin or to their complex. Reaching the triplet product needs a change of spin, and a saddle in that spin may lie lower."], "from_the_separate_reactants_to_the_saddle_without_tunnelling": {"enthalpy_at_298_K_kJ_per_mol": {"ωB97M-V": 145.1, "PBE0-D3(BJ)": 137.0, "r²SCAN-D4": 130.3, "ωB97M(2)": 142.4, "CCSD(T)": 138.4}, "agreement": "The 5 values agree on its sign. They span 15 kJ/mol, or 10% of ωB97M-V's.", "its_parts_kJ_per_mol": {"ωB97M-V electronic energy": 151.8, "spin–orbit shift": 0.0, "PBE0-D3(BJ) zero-point energy": -6.3, "heating to 298 K": -0.4}, "PBE0-D3(BJ)_entropy_at_298_K_J_per_mol_K": -1, "ωB97M-V_Gibbs_energy_at_1_bar_kJ_per_mol": {"298 K": 145, "500 K": 146, "700 K": 147}, "D3(BJ)_dispersion's_part_of_PBE0's_value_kJ_per_mol": -0.1}, "saddle_in_PBE0-D3(BJ)": {"imaginary_wavenumber_cm⁻¹": 1526, "breaking": [{"bond": "Se–H", "length_Å": 1.573, "order": 0.63}, {"bond": "Se–N", "length_Å": 1.997, "order": 0.97}], "forming": [{"bond": "N–H", "length_Å": 1.41, "order": 0.3}], "moving_hydrogen's_intrinsic_charge_e": 0.24, "centre's_intrinsic_charge_e": -0.2, "atoms_Å": "Se 0.000 0.000 0.000; H 1.168 1.036 -0.185; C 4.063 -0.511 1.259; C 2.551 -0.492 1.462; C 2.178 0.519 2.533; C 2.044 -1.878 1.830; N 1.988 -0.052 0.176; H 4.561 -0.814 2.181; H 4.346 -1.222 0.478; H 4.426 0.478 0.976; H 1.095 0.573 2.651; H 2.546 1.512 2.269; H 2.618 0.229 3.488; H 2.342 -2.616 1.082; H 2.445 -2.192 2.796; H 0.954 -1.877 1.899; H 2.304 -0.623 -0.598"}}, "rates": {"method": "Transition-state theory for this one path, with no tunnelling or recrossing. It's capped where the step or its reverse would outrun the collisions of hard spheres 5 Å across. No saddle in the product's spin was searched, nor the crossing to it, so the real rate may be higher or lower by powers of ten. It's the forward rate alone, in the high-pressure limit, so a small molecule at a reactor's pressure can be far slower, and a surface far faster. The rates aren't checked against measurements, and an error of 10 kJ/mol changes one 8-fold at 300 °C. The methods share their entropies, whose error can be tenfold too, and isn't in the spread.", "200 °C": {"log10_of_the_rate_per_s": {"ωB97M-V": -3.1, "PBE0-D3(BJ)": -2.2, "r²SCAN-D4": -1.5, "ωB97M(2)": -2.8, "CCSD(T)": -2.4}, "spread_across_methods_in_powers_of_ten": 1.6, "in_ωB97M-V": {"set_by": "the saddle", "ΔH_kJ_per_mol": 144, "log10_of_the_prefactor_of_exp(−ΔH/RT)_per_s": 12.8}}, "300 °C": {"log10_of_the_rate_per_s": {"ωB97M-V": -0.2, "PBE0-D3(BJ)": 0.5, "r²SCAN-D4": 1.1, "ωB97M(2)": 0.0, "CCSD(T)": 0.4}, "spread_across_methods_in_powers_of_ten": 1.3, "in_ωB97M-V": {"set_by": "the saddle", "ΔH_kJ_per_mol": 144, "log10_of_the_prefactor_of_exp(−ΔH/RT)_per_s": 12.9}}, "400 °C": {"log10_of_the_rate_per_s": {"ωB97M-V": 1.8, "PBE0-D3(BJ)": 2.4, "r²SCAN-D4": 2.9, "ωB97M(2)": 2.0, "CCSD(T)": 2.3}, "spread_across_methods_in_powers_of_ten": 1.1, "in_ωB97M-V": {"set_by": "the saddle", "ΔH_kJ_per_mol": 143, "log10_of_the_prefactor_of_exp(−ΔH/RT)_per_s": 12.9}}}, "species": [{"species": "SeH(NHtBu)", "name": "(tert-butylamido)hydridoselenium", "formula": "C4H11NSe", "spin": "singlet", "starts_relaxed": {"by the learned potential": 32, "by DFT, until clearly higher": 2}, "in_PBE0-D3(BJ)": {"bonds_to_the_centre": [{"ligand": "H", "count": 1, "distances_Å": {"Se–H": 1.483}, "bond_order": 0.94, "relaxed_force_constant_N_per_m": 309, "ligand's_intrinsic_charge_e": 0.03}, {"ligand": "NHtBu", "count": 1, "distances_Å": {"Se–N": 1.836}, "bond_order": 0.98, "relaxed_force_constant_N_per_m": 283, "ligand's_intrinsic_charge_e": -0.18}], "angles_degrees": {"H–Se–N": [101]}, "centre's_charge_e": {"intrinsic": 0.15, "Bader": 0.45}, "dipole_moment_D": 1.73, "highest_filled_level_eV": -6.64, "orbital_gap_eV": 6.23, "zero_point_energy_kJ_per_mol": 384.1, "entropy_at_298_K_J_per_mol_K": 376, "strongest_harmonic_infrared_bands_[cm⁻¹,km/mol]": [[577, 46], [2310, 54], [3042, 44], [3119, 43], [3137, 63]], "atoms_Å": "Se 0.000 0.000 0.000; H -0.294 1.257 0.729; C 3.812 -0.506 1.547; C 2.296 -0.420 1.685; C 1.930 0.708 2.644; C 1.748 -1.743 2.194; N 1.799 -0.189 0.318; H 4.271 -0.707 2.517; H 4.088 -1.305 0.857; H 4.226 0.433 1.172; H 0.847 0.785 2.760; H 2.306 1.667 2.280; H 2.358 0.530 3.632; H 2.031 -2.555 1.522; H 2.143 -1.957 3.188; H 0.660 -1.715 2.257; H 2.293 0.577 -0.119"}}, {"species": "Se", "name": "selenium atom", "formula": "Se", "spin": "triplet", "⟨S²⟩_in_ωB97M-V": 2.003, "spins_tried": ["singlet", "triplet"], "electronic_energies_of_other_low_spins_over_this_one_kJ_per_mol": {"broken-symmetry singlet (a mixture of spins, with ⟨S²⟩ = 1.01 in ωB97M-V)": {"ωB97M-V": 37.3, "PBE0-D3(BJ)": 37.9, "r²SCAN-D4": 34.9, "ωB97M(2)": 42.4}}, "in_PBE0-D3(BJ)": {"centre's_intrinsic_spin_population": 2.0, "dipole_moment_D": 0.0, "highest_filled_level_eV": -6.86, "orbital_gap_eV": 2.66, "zero_point_energy_kJ_per_mol": 0.0, "entropy_at_298_K_J_per_mol_K": 177, "atoms_Å": "Se 0.000 0.000 0.000"}}, {"species": "tBuNH2", "name": "tert-butylamine", "formula": "C4H11N", "smiles": "CC(C)(C)N", "spin": "singlet"}], "run_times": ["search over shapes, conformers and spins, with the learned potential OrbMol-v2, 2 runs (16 to 17 atoms): 21 to 85 s each on 4 vCPUs (AMD EPYC, Intel Xeon).", "PBE0-D3(BJ) relaxations and vibrations, in the DFT code (17 atoms): 133 s on 8 vCPUs (AMD EPYC).", "single points in four functionals, with PBE0's charges and bond orders, in the DFT code, 2 runs (17 atoms): 84 to 171 s each on 8 vCPUs (AMD EPYC).", "PBE0-D3(BJ) relaxations and vibrations, in the DFT code, 2 runs (1 to 16 atoms): 22 to 31 s each on 4 vCPUs (AMD EPYC).", "single points in four functionals, with PBE0's charges and bond orders, in the DFT code, 3 runs (1 to 16 atoms): 11 to 60 s each on 4 vCPUs (AMD EPYC).", "CCSD(T) in a triple-zeta basis, and MP2 in a quadruple-zeta one, in the DFT code, 3 runs (16 to 17 atoms): 29 to 196 s each on 16 vCPUs (AMD EPYC).", "CCSD(T) in a triple-zeta basis, and MP2 in a quadruple-zeta one, in the DFT code (1 atoms): 7 s on 4 vCPUs (AMD EPYC).", "search for the saddle point, with the learned potential OrbMol-v2 (17 atoms): 167 s on 4 vCPUs (AMD EPYC).", "PBE0-D3(BJ) saddle search and vibrations, in the DFT code (17 atoms): 101 s on 8 vCPUs (AMD EPYC)."]}